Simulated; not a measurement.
{"formula": "La12Ga6C", "space_group": "R-3", "property": "orbital make-up of the electronic states", "method": {"name": "r²SCAN, with Löwdin's projections of the states", "program": "our DFT code", "known_error": "In our tests on 61 crystals, our DFT code and VASP agreed within 0.05 eV on a centre and 1 point on a share nine times in ten, but another choice of orbitals often changes a share by 10 to 60% of itself, and typically moves a centre by 0.1 eV, or by 0.3 for an early metal's d and 0.7 for a metal's p."}, "notes": ["Our DFT code projects the states on free atoms' orbitals, made orthogonal by Löwdin's method, and our own script averages over energy, so counts and shares are approximate.", "A shell's centre is the mean energy of the middle 80% of its filled states, over all its element's atoms, and its marks are the means around their 10% and 90% points. Its count includes its share of the bonds, so a formally empty shell has one too.", "Energies are from the Fermi level, and states are counted down to −12 eV, or −17 for La 5d, Ga 4s, Ga 4p and C 2p. A shell may have gaps between its marks, so its centre is a mean and needn't be a level. Weight in a distant band can pull a mark far out, and the centre too.", "Densities of states are of both spins, and are converged to about 5%, except beside narrow peaks and in dips. Those at the Fermi level are averaged over about 0.1 eV, so beside a steep edge they take in its tail.", "The rest of the states lies in shells that aren't named, such as most elements' outer s, or in no orbital, as between the atoms. Most metals' empty p shells aren't projected on, so their neighbours' counts and shares take in part of that weight.", "The d shell of La is wide enough to take in part of the neighbours' states, so its weight in the filled states and at the Fermi level can be too high.", "The f shell of La is empty in the free atom, so its count is mixed in from other states, and its weight in the filled states and at the Fermi level depends much on the projection."], "caution": "The crystal's structure or ground state is in some doubt; see the notes after the results.", "structure": {"cell": {"a": 12.231, "c": 13.58}, "sites": [["La", "18f", 0.0392, 0.2064, 0.3874], ["La", "18f", 0.0501, 0.8597, 0.8879], ["Ga", "18f", 0.0111, 0.4096, 0.261], ["C", "3a", 0, 0, 0]], "relaxed_in": "r²SCAN", "starting_structure": "a calculated one from the Alexandria database"}, "values": {"filled_shells": {"La 5d": {"electrons_per_atom": 2.1, "centre_eV": -1.44, "lower_mark_eV": null, "upper_mark_eV": -0.3}, "La 4f": {"electrons_per_atom": 0.1, "centre_eV": -0.97, "lower_mark_eV": -3.6, "upper_mark_eV": -0.2}, "Ga 4s": {"electrons_per_atom": 1.2, "centre_eV": -5.68, "lower_mark_eV": -6.1, "upper_mark_eV": -5.0}, "Ga 4p": {"electrons_per_atom": 2.1, "centre_eV": -1.11, "lower_mark_eV": -2.1, "upper_mark_eV": -0.3}, "C 2p": {"electrons_per_atom": 3.0, "centre_eV": -2.17, "lower_mark_eV": -2.6, "upper_mark_eV": -1.2}}, "states_at_the_fermi_level_per_eV_per_atom": 0.61, "mean_states_per_eV_per_atom_in_ranges_from_the_fermi_level": {"−1.5 to 0 eV": 1.0, "−0.3 to 0 eV": 0.71, "0 to 0.3 eV": 0.81, "0 to 1.5 eV": 1.16}, "shares_at_the_fermi_level_percent": {"La 5d": 57, "Ga 4p": 23, "La 4f": 8, "Ga 4s": 1, "C 2p": 1, "the rest": 10}, "states_at_the_fermi_level_per_eV_per_atom_of_its_element": {"La 5d": 0.55, "La 4f": 0.078, "Ga 4s": 0.02, "Ga 4p": 0.44, "C 2p": 0.067}}, "ground_state": {"method": "r²SCAN", "program": "our DFT code", "energy_above_hull_meV_per_atom": 72, "magnetic_order": "ferromagnetic", "kind_of_order_is_decided_in_this_method": false}, "notes_on_the_results": {"notes": ["Part of La 5d lies far down, among the s bands, which pull its lower mark down to −4.8 eV, so that isn't given as a value.", "Within 1.5 eV of the Fermi level the density of states, per eV and atom and averaged over about 0.1 eV, is highest (1.91) at the upper end of that range. Within 1.5 eV of the Fermi level it is lowest (0.60) at +0.05 eV.", "The remaining notes are on the crystal's structure and ground state.", "The magnetic order is undecided, since a rougher run with opposed spins, which are slight within the atomic spheres, ended near or below parallel spins and wasn't followed up. DFT often gives a metal weak moments that the real one lacks, so this one's may not be real."]}, "run_times": {"this_property": ["Our DFT code, r²SCAN single point with density of states, 3 runs (19 atoms, 8×8×8 k-mesh for the density of states, spin-polarised): from 3.4 min (5×5×5 k-mesh) to 9.9 min (7×7×7 k-mesh) on 16 vCPUs, summing to 19 min."]}}